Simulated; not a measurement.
{"formula": "PtSnS4", "space_group": "P2/m", "property": "Seebeck coefficient against doping and temperature", "of": {"carriers": "holes"}, "method": {"name": "Boltzmann equation at a constant relaxation time, on HSE06's bands with spin–orbit coupling, as our own script fitted them to its levels and r²SCAN's", "program": "The DFT code and BoltzTraP2 26.3.1", "known_error": "In our only tests with gaps over 1 eV in r²SCAN, on three oxides and TiCoSb, whose gaps reach 2.2 eV, it fell short of all 14 measured coefficients, typically by a third."}, "notes": ["BoltzTraP2 interpolated the bands from 614 k-points that symmetry leaves distinct, and misses further points near the edges by about 1 meV.", "Each mass is that of one parabolic band with as many holes and the same conductivity or Seebeck coefficient.", "The values without an axis are for grains of all orientations side by side. In so low a symmetry the axes are the conductivity's principal ones, which are found anew at each doping and temperature.", "While one sign of carrier conducts, the coefficient depends on how the relaxation time changes with energy, and not on its length. The second set of values has scattering in proportion to the density of states, which in doped crystals missed measurements by more, nearly always falling short, and sometimes had the wrong sign.", "Doping only moves the Fermi level in the static crystal's bands, which is crude at 10²¹ per cm³. Phonon drag and polarons are left out, and whether the crystal can be so doped or so heated isn't calculated.", "The remaining notes are on the crystal's structure and ground state.", "The gap in r²SCAN+rVV10 is typically 20 to 30% too narrow, by our tests."], "caution": "Some of these results are doubtful; see the notes after them.", "values": {"net_doping_per_cm3": [1e+18, 1e+19, 1e+20, 1e+21], "seebeck_coefficient_microvolt_per_K": {"300 K": [551, 353, 163, 41], "600 K": [632, 434, 240, 89], "900 K": [690, 492, 297, 132]}, "seebeck_coefficient_with_scattering_by_density_of_states_microvolt_per_K": {"300 K": [520, 322, 134, -3], "600 K": [588, 390, 194, 26], "900 K": [631, 433, 236, 59]}, "seebeck_coefficient_by_axis_microvolt_per_K": {"best conducting": {"300 K": [541, 343, 153, 26], "600 K": [615, 417, 222, 62], "900 K": [663, 465, 269, 96]}, "second": {"300 K": [606, 408, 212, 75], "600 K": [701, 503, 306, 142], "900 K": [764, 565, 368, 186]}, "third": {"300 K": [570, 372, 178, 32], "600 K": [639, 441, 244, 77], "900 K": [690, 492, 296, 128]}}, "conductivity_over_relaxation_time_1e18_per_ohm_m_s": {"300 K": [0.034, 0.34, 3.3, 24], "600 K": [0.03, 0.3, 2.9, 22], "900 K": [0.026, 0.26, 2.5, 20]}, "conductivity_over_relaxation_time_by_axis_1e18_per_ohm_m_s": {"best conducting": {"300 K": [0.081, 0.81, 7.5, 42], "600 K": [0.064, 0.64, 6.1, 38], "900 K": [0.05, 0.5, 4.8, 32]}, "second": {"300 K": [0.011, 0.11, 1.3, 20], "600 K": [0.015, 0.15, 1.6, 21], "900 K": [0.018, 0.18, 1.9, 22]}, "third": {"300 K": [0.01, 0.1, 1.0, 8.1], "600 K": [0.0098, 0.098, 0.97, 7.3], "900 K": [0.0085, 0.085, 0.83, 6.6]}}, "undoped_seebeck_coefficient_microvolt_per_K": {"900 K": -154}, "undoped_seebeck_coefficient_with_scattering_by_density_of_states_microvolt_per_K": {"900 K": 130}, "undoped_seebeck_coefficient_by_axis_microvolt_per_K": {"best conducting": {"900 K": 232}, "second": {"900 K": -277}, "third": {"900 K": -731}}, "undoped_conductivity_over_relaxation_time_1e18_per_ohm_m_s": {"900 K": 0.00017}, "undoped_conductivity_over_relaxation_time_by_axis_1e18_per_ohm_m_s": {"best conducting": {"900 K": 0.00024}, "second": {"900 K": 0.00014}, "third": {"900 K": 0.00013}}, "undoped_carriers_of_each_sign_per_cm3": {"900 K": 2900000000000000.0}, "fermi_level_below_the_valence_band_top_eV": {"300 K": [-0.11, -0.05, 0.03, 0.2], "600 K": [-0.27, -0.15, -0.02, 0.18], "900 K": [-0.45, -0.27, -0.09, 0.15]}, "conductivity_mass_in_electron_masses": {"300 K": [0.83, 0.83, 0.86, 1.2], "600 K": [0.95, 0.95, 0.98, 1.3], "900 K": [1.1, 1.1, 1.1, 1.4]}, "seebeck_mass_in_electron_masses": {"300 K": [1.6, 1.6, 1.5, 1.4], "600 K": [1.5, 1.5, 1.5, 1.6], "900 K": [1.5, 1.5, 1.5, 1.7]}, "highest_power_factor_over_relaxation_time_1e10_W_per_m_K2_s": {"300 K": 8.7, "600 K": 20, "900 K": 35}, "doping_at_that_power_factor_per_cm3": {"300 K": 1e+20, "600 K": 3e+20, "900 K": 1e+21}, "seebeck_coefficient_at_that_power_factor_microvolt_per_K": {"300 K": 158, "600 K": 155, "900 K": 132}, "gap_of_these_bands_eV": 1.82}, "structure": {"cell": {"a": 6.223, "b": 3.61, "c": 5.586, "beta": 90.84}, "sites": [["Pt", "1a", 0, 0, 0], ["Sn", "1e", 0.5, 0.5, 0], ["S", "2m", 0.3162, 0, 0.2512], ["S", "2n", 0.1447, 0.5, 0.7693]], "relaxed_in": "r²SCAN+rVV10", "starting_structure": "a calculated one from the Open Quantum Materials Database"}, "ground_state": {"method": "r²SCAN+rVV10", "program": "dft", "energy_above_hull_meV_per_atom": 7, "magnetic_order": "none"}, "notes_on_the_results": {"notes": ["The bands are r²SCAN's, corrected by a fit to HSE06's own levels at 67 k-points. Near the edges the fit misses a point that is left out of it by about 8 meV, on average.", "The bands have a gap of 1.82 eV, against a gap of 1.28 eV in r²SCAN with spin–orbit coupling.", "Within 0.3 eV of their top, the valence bands have maxima at Γ (one valley) and at Γ (one valley, 0.24 eV lower).", "The undoped values hang on the gap, and the coefficient above all on the assumption that electrons and holes have the same relaxation time. At 900 K the two sets disagree even in its sign, so the bands alone don't settle it. At 900 K they hold only for a perfect crystal, since a real one's defects can outnumber so few carriers. At 900 K the coefficient can be tens of μV/K off, since the sums count no state over 18 kT from the Fermi level. At 300 and 600 K the gap is too wide for the sums to give them.", "The highest power factor is sought among the dopings of 10¹⁷ to 10²¹ per cm³ that give the coefficient the carriers' own sign, and leave the Fermi level within 0.5 eV of the gap. At 900 K it is still rising at one of those limits.", "The remaining notes are on the crystal's structure and ground state.", "The crystal's relaxation moved far from the starting structure."]}, "run_times": {"this_property": ["r²SCAN single point, 2 runs (6 atoms): 6 s (72 k-points) and 11 s (288 k-points) on 4 vCPUs (AMD EPYC).", "r²SCAN single point with band energies, 2 runs (6 atoms, 72 k-points): 5 s (bands at 21 k-points) and 14 s (bands at 154 k-points) on 4 vCPUs (AMD EPYC).", "r²SCAN+SOC single point with band energies, 7 runs (6 atoms, 72 k-points): from 7 s (bands at 26 k-points) to 26 s (bands at 150 k-points) on 16 vCPUs (Intel Xeon), summing to 1.9 min.", "r²SCAN+SOC single point with band energies (6 atoms, 72 k-points, bands at 19 k-points): 17 s on 4 vCPUs (Intel Xeon).", "Gaussian-process model of a hybrid's correction to the bands, 3 runs: 2 s each on 4 vCPUs (AMD EPYC), summing to 6 s.", "HSE06+SOC single point with band energies, 2 runs (6 atoms, 64 k-points, light settings): 31 s (bands at 18 k-points) and 1.9 min (bands at 23 k-points) on 16 vCPUs.", "BoltzTraP2, band interpolation and Boltzmann transport (6 atoms, 8 bands, 614 irreducible k-points): 7 s on 4 vCPUs (AMD EPYC).", "BoltzTraP2, band interpolation and search for valleys (6 atoms, 8 bands, 614 irreducible k-points): 5 s on 4 vCPUs (AMD EPYC).", "Together these used 75 vCPU-minutes."]}}